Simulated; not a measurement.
{"formula": "(NH4)2PuCl6", "space_group": "Fm-3m", "property": "magnetic ground state among collinear orders", "method": {"name": "r²SCAN+rVV10", "program": "dft", "known_error": "On compounds of Ce, Yb and the actinides in our tests, it told rightly whether a magnet has a net moment or is an antiferromagnet in 29 of 41, and gave moments to 30 of 43 that have no magnetic order."}, "notes": ["The moments are spins alone, and a site's is that within a sphere whose radius is about 0.4 of its atom's shortest bond.", "The values with spin–orbit coupling rest on a further run, with no atom moved and the spins started along c. All the others leave it out. A small change in an actinide's spin doesn't show that the coupling matters little.", "A partly filled 5f shell has several states in r²SCAN, and a calculation can end in one that is up to 0.1 eV per atom above the lowest, with another gap and another ranking of the magnetic orders.", "The moments on plutonium are the spins alone, without the orbital moment, which opposes the spin and is usually as large or larger. The real moments on plutonium, and their order, may be quite different, or they may vanish.", "The fillings of the 5f orbitals in these states weren't compared, so some of the difference between them may not be a coupling of the spins.", "r²SCAN puts the filled 5f levels of plutonium too high and the empty ones too low, so the real gap may be much wider than r²SCAN's, as it was by 1.5 to 2 eV in our tests of three dioxides."], "caution": "Some of these results are doubtful; see the notes after them.", "values": {"magnetic_order": "antiferromagnetic", "kind_of_order_is_decided_in_this_method": true, "net_moment_μB_per_formula_unit": 0.0, "site_moments_μB": {"Pu": [3.99, -3.99], "Cl": [0.05, -0.05]}, "with_spin_orbit": {"sizes_of_spin_moments_μB": {"Pu": 3.65}}, "without_it_on_the_same_k_points": {"sizes_of_spin_moments_μB": {"Pu": 3.99}}}, "structure": {"cell": {"a": 10.142}, "sites": [["N", "8c", 0.25, 0.25, 0.25], ["H", "32f", 0.3084, 0.3084, 0.3084], ["Pu", "4a", 0, 0, 0], ["Cl", "24e", 0.2544, 0, 0]], "relaxed_in": "r²SCAN+rVV10", "starting_structure": "a calculated one, made by putting other elements into a structure from the Materials Project or the Crystallography Open Database and relaxing it with the learned potential PET-OMat"}, "ground_state": {"method": "r²SCAN+rVV10", "program": "dft", "energy_above_hull_meV_per_atom": 1}, "notes_on_the_results": {"notes": ["By their coarse meshes of k-points, the list's energies can be several meV off.", "Spins are opposed in half of the Pu–Pu pairs at 7.17 Å and in all at 10.14 Å. The spins form alternating (111) layers, 5.9 Å apart. With its spins parallel, the net moment is 4.00 μB per formula unit, which counts the spin outside the spheres too.", "This is the lowest state found from three collinear starts. The list's distances and energies, per Pu, are from rougher runs with fewer k-points, on the structure relaxed from parallel spins. With the two compared states relaxed and with the full k-points, this state lies 23 meV per Pu below parallel spins.", "In its magnetic order, a distortion strains the crystal by up to 0.7% and shifts atoms by up to 0.01 Å, which is averaged out in the structure that is given."]}}